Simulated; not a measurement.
{"formula": "Ba4CoI2O12", "space_group": "R-3m", "property": "magnetic ground state among collinear orders", "method": {"name": "r²SCAN", "program": "dft", "known_error": "On insulators without a U in our tests, it told rightly whether a magnet has a net moment or is an antiferromagnet in 124 of 135, missed measured ordered moments by 0.4 μB on average, and gave an order to 9 of 22 that really have none. Its competing phases and elements may have used any of our builds. Put on one zero, their energies agreed within 0.13 meV per atom in nine of ten, but about one magnetic run in fifty ended in another state."}, "notes": ["The moments are spins alone, and a site's is that within a sphere whose radius is about 0.4 of its atom's shortest bond.", "The values with spin–orbit coupling rest on a further run, with no atom moved and the spins started along c. All the others leave it out."], "caution": "Some of these results are doubtful; see the notes after them.", "values": {"magnetic_order": "antiferromagnetic", "kind_of_order_is_decided_in_this_method": true, "net_moment_μB_per_formula_unit": 0.0, "site_moments_μB": {"Co": [2.56, -2.56]}, "with_spin_orbit": {"sizes_of_spin_moments_μB": {"Co": 2.56}}, "without_it_on_the_same_k_points": {"sizes_of_spin_moments_μB": {"Co": 2.56}}, "list_of_orders": [{"order": "the ground state's order (spins opposed in 2/3 of the Co–Co pairs at 5.74 Å and 1/3 at 9.99 Å)", "energy_meV_per_magnetic_atom": -19.4}, {"order": "spins opposed in 2/3 of the Co–Co pairs at 5.74 Å and 2/3 at 9.99 Å", "energy_meV_per_magnetic_atom": -19.4}, {"order": "spins opposed in none of the Co–Co pairs at 5.74 Å and all at 9.99 Å", "energy_meV_per_magnetic_atom": 0.0}, {"order": "parallel spins", "energy_meV_per_magnetic_atom": 0}]}, "structure": {"cell": {"a": 5.737, "c": 28.272}, "sites": [["Ba", "6c", 0, 0, 0.1336], ["Ba", "6c", 0, 0, 0.2906], ["Co", "3a", 0, 0, 0], ["I", "6c", 0, 0, 0.417], ["O", "18h", 0.1572, 0.8428, 0.6236], ["O", "18h", 0.1578, 0.8422, 0.4521]], "relaxed_in": "r²SCAN", "starting_structure": "a calculated one from the Open Quantum Materials Database"}, "ground_state": {"method": "r²SCAN", "program": "dft", "energy_above_hull_meV_per_atom": 48}, "notes_on_the_results": {"notes": ["By their coarse meshes of k-points, the list's energies can be several meV off.", "Spins are opposed in 2/3 of the Co–Co pairs at 5.74 Å. The spins form alternating (101) layers, 4.9 Å apart.", "This is the lowest state found from five collinear starts. The list's distances and energies, per Co, are from rougher runs with fewer k-points, on the structure relaxed from parallel spins. With the two compared states relaxed and with the full k-points, this state lies 19.5 meV per Co below parallel spins. The list leaves out the state without moments, which lies at +1780.", "Without a U, the gap in r²SCAN of a compound with moments on an open d shell can be several times too narrow."]}}